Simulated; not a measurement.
{"formula": "CdIn2Se2S2", "space_group": "C2", "property": "effective masses", "method": {"name": "r²SCAN+rVV10 without spin–orbit coupling or phonons, as the bare bands' conductivity masses, averaged over each edge's carriers at 300 K", "program": "The DFT code and BoltzTraP2 26.3.1", "known_error": "In our tests against HSE06 with spin–orbit coupling, r²SCAN's mean masses were 8% off for the electrons of 12 semiconductors and 13% off for the holes of nine, which were mostly too light."}, "notes": ["A carrier's mass is the harmonic mean over directions.", "The distance to the next band is the least at one k-point, among the states within 0.1 eV of the edge.", "Spin–orbit coupling on its heavy atoms can change the masses markedly.", "The remaining notes are on the crystal's structure and ground state.", "The gap in r²SCAN+rVV10 is typically 20 to 30% too narrow, by our tests."], "caution": "The crystal's structure or ground state is in some doubt; see the notes after the results.", "structure": {"cell": {"a": 8.121, "b": 11.287, "c": 5.755, "beta": 134.17}, "sites": [["Cd", "2a", 0, 0, 0], ["In", "2a", 0, 0.4969, 0], ["In", "2b", 0, 0.7425, 0.5], ["Se", "4c", 0.2211, 0.3566, 0.4946], ["S", "4c", 0.2478, 0.1293, 0.9826]], "relaxed_in": "r²SCAN+rVV10", "starting_structure": "a calculated one from the Open Quantum Materials Database"}, "values": {"electron_mass_mₑ": 0.19, "electron_masses_by_direction_mₑ": {"at 8° from a": 0.16, "at 8° from the normal to the ab plane": 0.19, "along b": 0.21}, "electron_density_of_states_mass_mₑ": 0.18, "effective_density_of_conduction_states_at_300_K_per_cm3": 1.9e+18, "conduction_bottom_at": "Γ", "distance_to_the_next_conduction_band_eV": 1.67, "hole_mass_mₑ": 0.72, "hole_masses_by_direction_mₑ": {"along a": 0.35, "along b": 1.1, "normal to the ab plane": 2.9}, "hole_density_of_states_mass_mₑ": 1.2, "effective_density_of_valence_states_at_300_K_per_cm3": 3.1e+19, "valence_top_at": "Γ", "distance_to_the_next_valence_band_eV": 0.01}, "ground_state": {"method": "r²SCAN+rVV10", "program": "dft", "energy_above_hull_meV_per_atom": 32, "magnetic_order": "none"}, "notes_on_the_results": {"notes": ["The remaining notes are on the crystal's structure and ground state.", "Another structure of this formula, one from the Materials Project in space group F-43m, lies 16 meV per atom below the crystal."]}, "run_times": {"this_property": ["r²SCAN+rVV10 single point with band energies, 2 runs (7 atoms, 48 k-points): 9 s (bands at 5 k-points) and 20 s (bands at 75 k-points) on 4 vCPUs (Intel Xeon).", "r²SCAN+rVV10 single point with band energies, 4 runs (7 atoms, 48 k-points): from 9 s (bands at 320 k-points) to 15 s (bands at 288 k-points) on 16 vCPUs (AMD EPYC), summing to 49 s.", "BoltzTraP2, band interpolation and Boltzmann transport (7 atoms, 4 bands, 606 irreducible k-points): 27 s on 4 vCPUs (AMD EPYC).", "Together these used 17 vCPU-minutes."]}}